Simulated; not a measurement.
{"formula": "ZnTe", "space_group": "P4_2/mnm", "property": "electric field gradients and quadrupole couplings", "method": {"name": "r²SCAN+rVV10", "program": "dft", "known_error": "In our tests on 74 crystals, 83 quadrupole couplings of various elements lay typically 10% from the measured ones, and within 25% four times in five, though small ones can be far off."}, "notes": ["The gradients are for atoms at rest. Vzz is the tensor's principal value of largest size. A coupling is the size of eQVzz/h, for the isotope's tabulated quadrupole moment Q (Stone, IAEA, INDC(NDS)-0833, 2021).", "Spin–orbit coupling is left out, which can move the gradients at and beside Te. In our tests it moved some heavy elements' by next to nothing, and Bi's in Bi₂Se₃ by over half.", "The remaining notes are on the crystal's structure and ground state.", "The gap in r²SCAN+rVV10 is typically 20 to 30% too narrow, by our tests.", "With spin–orbit coupling a gap in r²SCAN+rVV10 is usually too narrow, so it needn't be nearer the real one than the gap without."], "structure": {"cell": {"a": 7.39, "c": 4.333}, "sites": [["Zn", "4f", 0.1718, 0.1718, 0], ["Te", "4g", 0.1888, 0.8112, 0]], "relaxed_in": "r²SCAN+rVV10", "starting_structure": "a calculated one from the Alexandria database"}, "values": {"sites": {"Zn": {"Vzz_1e21_V_per_m2": 1.26, "asymmetry": 0.51, "Vzz_axis": "at right angles to c", "isotope": "67Zn", "quadrupole_coupling_size_MHz": 3.73, "highest_NQR_line_MHz": 1.07}, "Te": {"Vzz_1e21_V_per_m2": -6.17, "asymmetry": 0.11}}}, "ground_state": {"method": "r²SCAN+rVV10", "program": "dft", "energy_above_hull_meV_per_atom": 67, "magnetic_order": "none"}, "notes_on_the_results": {"notes": ["The remaining notes are on the crystal's structure and ground state.", "The crystal lies 67 meV per atom above another structure of this formula, a measured one (COD 1540181) in space group F-43m."]}, "run_times": {"this_property": ["r²SCAN+rVV10 single point with electric field gradients (8 atoms, 160 k-points): 13 s on 4 vCPUs (AMD EPYC)."]}}